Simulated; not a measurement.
{"formula": "AgMnInTe3", "space_group": "Cm", "property": "infrared spectrum", "method": {"name": "r²SCAN+rVV10, from the harmonic vibrations at Γ and the Born charges, with those charges from Berry phases, and with the electronic permittivity in PBEsol+U (U = 3.9 eV on Mn)", "program": "dft", "known_error": "In our tests of r²SCAN on 200 measured infrared and Raman lines of 41 crystals, half of the frequencies were within 1.6% and nine in ten within 7%, soft ones worst, but no intensity was compared with a measurement; none of those tests was on a magnet."}, "notes": ["By symmetry, the optical modes are 10A′ + 5A″, seen in both Raman and infrared spectra.", "Only a few kinds of bond are examined in naming a mode's motion, so it may also stretch others.", "The magnetic order has less symmetry than the atoms, and the modes are averaged over its domains, so any splitting that it causes is left out.", "The lines are at their harmonic, transverse frequencies. Stability away from Γ wasn't calculated. Intensities are areas, averaged over directions and for a mole of the formula as it's written. A relative one has the largest as 100. Brackets give the direction of the field that is absorbed. Only the main shares of the kinetic energy are given.", "The values leave out spin–orbit coupling.", "The remaining notes are on the crystal's structure and ground state.", "Without a U, the gap in r²SCAN+rVV10 of a compound with moments on an open d shell can be several times too narrow.", "r²SCAN+rVV10 can choose the wrong magnetic order, or give one to a crystal that really has none."], "caution": "Some of these results are doubtful; see the notes after them.", "values": {"infrared_active_lines": 15, "strongest_line_cm-1": 178, "its_intensity_km_per_mol": 125, "total_intensity_km_per_mol": 663, "highest_polar_longitudinal_frequency_cm-1": 210, "lines": [{"frequency_cm-1": 28, "symmetry": "A″ (∥ b)", "relative_intensity": 0, "raman_active": true, "kinetic_energy": "Te 48%, Ag 37%"}, {"frequency_cm-1": 44, "symmetry": "A″ (∥ b)", "relative_intensity": 3, "raman_active": true, "kinetic_energy": "Te 55%, In 28%, Mn 17%"}, {"frequency_cm-1": 51, "symmetry": "A′ (⊥ b)", "relative_intensity": 1, "raman_active": true, "kinetic_energy": "Ag 40%, Te 38%, In 15%"}, {"frequency_cm-1": 56, "symmetry": "A′ (⊥ b)", "relative_intensity": 1, "raman_active": true, "kinetic_energy": "Te 43%, Ag 27%, In 19%"}, {"frequency_cm-1": 106, "symmetry": "A′ (⊥ b)", "relative_intensity": 6, "raman_active": true, "kinetic_energy": "Te 66%, Ag 21%"}, {"frequency_cm-1": 112, "symmetry": "A′ (⊥ b)", "relative_intensity": 10, "raman_active": true, "kinetic_energy": "Ag 40%, Te 40%"}, {"frequency_cm-1": 120, "symmetry": "A′ (⊥ b)", "relative_intensity": 16, "raman_active": true, "kinetic_energy": "Te 62%, Ag 34%"}, {"frequency_cm-1": 129, "symmetry": "A′ (⊥ b)", "relative_intensity": 2, "raman_active": true, "kinetic_energy": "Te 94%"}, {"frequency_cm-1": 136, "symmetry": "A″ (∥ b)", "relative_intensity": 39, "raman_active": true, "kinetic_energy": "Te 52%, Ag 45%"}, {"frequency_cm-1": 148, "symmetry": "A″ (∥ b)", "relative_intensity": 68, "raman_active": true, "kinetic_energy": "Te 55%, In 44%", "motion": "stretches In–Te"}, {"frequency_cm-1": 166, "symmetry": "A′ (⊥ b)", "relative_intensity": 72, "raman_active": true, "kinetic_energy": "In 54%, Te 38%", "motion": "stretches In–Te"}, {"frequency_cm-1": 178, "symmetry": "A′ (⊥ b)", "relative_intensity": 100, "raman_active": true, "kinetic_energy": "In 52%, Te 40%", "motion": "stretches In–Te"}, {"frequency_cm-1": 182, "symmetry": "A′ (⊥ b)", "relative_intensity": 49, "raman_active": true, "kinetic_energy": "Mn 61%, Te 35%", "motion": "stretches Mn–Te"}, {"frequency_cm-1": 194, "symmetry": "A″ (∥ b)", "relative_intensity": 74, "raman_active": true, "kinetic_energy": "Mn 68%, Te 32%", "motion": "stretches Mn–Te"}, {"frequency_cm-1": 201, "symmetry": "A′ (⊥ b)", "relative_intensity": 89, "raman_active": true, "kinetic_energy": "Mn 70%, Te 29%", "motion": "stretches Mn–Te"}]}, "structure": {"cell": {"a": 14.939, "b": 4.511, "c": 6.404, "beta": 115.21}, "sites": [["Ag", "2a", 0, 0, 0], ["Mn", "2a", 0.3362, 0, 0.3369], ["In", "2a", 0.6657, 0, 0.6827], ["Te", "2a", 0.17, 0, 0.4168], ["Te", "2a", 0.4946, 0, 0.7472], ["Te", "2a", 0.8357, 0, 0.1008]], "relaxed_in": "r²SCAN+rVV10", "starting_structure": "a calculated one, made by putting other elements into a structure from the Materials Project or the Crystallography Open Database and relaxing it with the learned potential PET-OMat"}, "ground_state": {"method": "r²SCAN+rVV10", "program": "dft", "energy_above_hull_meV_per_atom": 21, "magnetic_order": "antiferromagnetic"}, "notes_on_the_results": {"notes": ["HSE06 gave no electronic permittivity. The response to a field didn't converge with the k-points of our usual mesh, and no finer one was run. So PBEsol stood in for HSE06, with a U of 3.9 eV on Mn. In our tests PBEsol+U's value was 8 to 34% above HSE06's in seven magnets, and 81% in one with a narrow gap, so it doesn't compare well with another crystal's in HSE06.", "The second strongest line, at 201 cm⁻¹, is 89% as strong as the strongest, so a small error could make them change places.", "The Born charges, as means over directions and each element's atoms, are 1.07 for Ag, 1.83 for Mn, 2.75 for In and −1.88 for Te. A line's dipole needn't follow from the mean Born charges, since their principal values run from −2.48 to −1.23 for Te."]}, "run_times": {"this_property": ["r²SCAN+rVV10 finite-difference Γ-point phonons with their ground state (12 atoms, 60 k-points, spin-polarised): 8.1 min on 16 vCPUs (AMD EPYC).", "r²SCAN+rVV10 single point with Berry-phase polarisation, 37 runs (12 atoms, 120 k-points, spin-polarised): 28 to 84 s each on 16 vCPUs, summing to 29 min.", "HSE06 single point (12 atoms, 24 k-points, spin-polarised): 56 s on 16 vCPUs (AMD EPYC).", "HSE06 DFPT permittivity and Born charges with their ground state (12 atoms, 24 k-points, spin-polarised): 49 min on 32 vCPUs (AMD EPYC).", "PBEsol+U single point, 4 runs (12 atoms, spin-polarised): from 13 s (18 k-points, light settings) to 22 s (24 k-points) on 4 vCPUs (AMD EPYC), summing to 66 s.", "PBEsol+U single point (12 atoms, 100 k-points, spin-polarised): 23 s on 16 vCPUs (AMD EPYC).", "PBEsol+U search for the lowest filling of the orbitals, 2 runs (12 atoms, 8 k-points, spin-polarised, light settings): 10 to 14 s each on 4 vCPUs (AMD EPYC).", "PBEsol+U single point with band energies, 2 runs (12 atoms, 100 k-points, spin-polarised): 28 s (bands at 29 k-points) and 51 s (bands at 197 k-points) on 16 vCPUs.", "PBEsol+U DFPT permittivity and Born charges with their ground state (12 atoms, 100 k-points, further k-points of its own for the field's response, spin-polarised): 7.8 min on 16 vCPUs (AMD EPYC).", "Together these used 39 vCPU-hours."]}}